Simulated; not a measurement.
{"what": "the Al 2p XPS line, atom by atom", "series": ["the Al 2p line in this stack, by the atom's bonds and depth, with typical atoms of the commonest and the most unlike bondings"], "stack": "amorphous Al₂O₃ on β-Ga₂O₃(-201)", "model": "The clean cell has 270 atoms and is 10.6 × 10.6 Å in the plane. It repeats 14 Å of β-Ga₂O₃ and 11 Å of amorphous Al₂O₃, with no vacuum. The periodic stack has 14 Å of β-Ga₂O₃(-201), at its own lattice, and 11 Å of amorphous Al₂O₃, with two abrupt interfaces and no hydrogen. The glass was melted and quenched between the crystal's faces, with springs to keep the crystal whole, on the learned potential NEP89, and then annealed on the learned potential PET-MAD, while a restraint kept the layers from polarising along the normal. This one was chosen from 8 that r²SCAN relaxed, by their energies, gaps, built-in fields and odd coordinations. r²SCAN aged it by keeping whichever of 350 local disturbances lowered it, and relaxed its atoms and its period. It keeps a mean in-plane tension of 4 GPa, the interfaces' own included. It is one model of many possible local structures. The Al₂O₃ has partly ordered, following the crystal, with its O in five planes, so it is no true glass, though its band edges are taken as the glass's.", "method": "XPS binding energies by ΔSCF in VASP 6.6.1, with plane waves to 420 eV and PAW potentials, in the screened hybrid HSE06, the meta-GGA r²SCAN and the GGA PBEsol, each self-consistent. A binding energy is the total energy with one core electron taken from one atom, less the ground state's, with the atoms held. The valence electrons relax about the hole. The hole is spherical and has no spin, and the other core electrons are frozen, so there are no multiplets, spin–orbit splittings, satellites or widths. The structures were relaxed beforehand in our DFT code's HSE06. The runs have the one k-point (¼, ¼, ¼). The electron leaves the cell, and the hole's periodic images are removed by this study's own solution of Komsa and Pasquarello's model, with the layers' calculated optical permittivities. That leaves a lone hole at its nearest interface, with the thick layer on each side going on for ever, and with any layer of under 8.5 Å between them as it is. No layer has free carriers. The PAW files are Al_GW, Ga_d and O. VASP's warning from BRMIX comes once, as a charged cell's run starts from neutral atoms' densities, and is harmless there. Where mixing didn't settle, a run went on by direct minimisation, and any error from FEXCP is that first try's.", "known_errors": "Against measurements, this study's HSE06 values (r²SCAN's at metals) were off on average by 0.32 eV (28.4%) in 55 shifts of atoms at interfaces or defects (with the right sign in 50 of the 51 of 0.3 eV or more), 0.33 eV (12.1%) in 16 shifts between layers (with the right sign in 16 of the 16 of 0.3 eV or more) and 0.42 eV (42% of a typical shift of 1 eV) in 38 lines counted from another element's or from a metal's Fermi level. Our marks are 25% with nine right signs in ten for each of the first two groups, and 0.5 eV for the third. By those, the first misses. Without GeO₂'s values, whose miss led us to change Ge's PAW file, the first group was 0.29 eV (26.6%) off, and the first misses. 49 more measured values have no calculated one. A measured peak's assignment to a bonding is itself often inferred, and some were measured on another shell, as Ga's and Ge's 3d. As a test of the frozen core, HSE06's shifts between gas molecules were set against all-electron ΔSCF in PySCF: Al 2p was, on average over 2 shifts, 0.15 eV (12%) off. In r²SCAN, a cell of twice the area moved six shifts in three clean stacks by up to 0.04 eV (4% of a shift of 1 eV), and a 4 × 4 mesh of k-points by up to 0.01. A shift between two layers includes this model's interface dipole. Its error can only be judged from the band offsets, which have the functional's own error too. In our DFT code's HSE06 its barrier for holes from β-Ga₂O₃ into amorphous Al₂O₃, as a mean over its interfaces, is 0.77 eV (14% of the latter layer's calculated gap) under the median of 3 laboratories' measurements, which span 0.8 eV.", "conventions": "A shift is positive where the binding energy is higher, and counts from a layer's mean line in the clean stack: Al 2p from that of the amorphous Al₂O₃. A mean line is that of the layer's regular inner atoms, with their mean initial state and the mean screening of up to three of them. A shift's initial-state part is that of the core's Kohn–Sham level in the ground state, and its final-state part is the rest, which comes from how the hole is screened. Each binding energy is calculated as a difference from the same line in a gas, and put on an absolute scale by the measured Al 2p at 79.33 eV in Al(C₅H₇O₂)₃ (as given in Schaaf, Lawrence Berkeley Laboratory preprint LBL-4176, 1975, on an old scale that is probably about 0.2 eV low). A shift uses no measured value. The valence edge of β-Ga₂O₃ is its bulk's, at the layer's middle in the clean stack, in each functional's own bands, and a crystal's includes spin–orbit coupling. Its distance from this cell's last filled level is our DFT code's, with r²SCAN's for PBEsol. A measurement from the Fermi level is higher by that level's height over the edge. An IAO charge is an atom's charge in our DFT code's intrinsic atomic orbitals, in HSE06, without the hole. Atoms keep their numbers in the clean stack. A depth counts from the plane that divides two layers, which an interface's own atoms can lie on either side of. Interface 1 is β-Ga₂O₃(-201) under amorphous Al₂O₃. Interface 2 is β-Ga₂O₃(-201) over amorphous Al₂O₃.", "mean_lines": [{"line": "Al 2p", "layer": "amorphous Al₂O₃", "inner_atoms": 19, "of_which_a_hole_counts_in_the_mean": 3, "shift_eV": "the zero", "Al 2p binding energy from the valence edge of β-Ga₂O₃, eV": {"HSE06": 71.38, "r²SCAN": 72.24, "PBEsol": 72.47}, "standard_deviation_of_their_initial_state_shifts_in_PBEsol_eV": 0.25, "slope_of_the_layer's_initial_state_shifts_along_z_in_PBEsol_eV_per_nm": -0.06, "part of the line that is screening by the other layers, in the continuum model, eV": -0.04}], "atoms_with_a_hole": [{"atom": "Al191", "place": "2.5 Å into the amorphous Al₂O₃ from interface 1", "bonds_angstrom": {"O200": 1.864, "O263": 1.895, "O250": 1.912, "O244": 1.925, "O256": 1.956}, "iao_charge": 1.32, "Al 2p shift, eV": {"HSE06": 0.48, "r²SCAN": 0.45, "PBEsol": 0.43}, "parts_of_PBEsol's_shift_eV": {"initial_state": 0.49, "final_state": -0.06}}, {"atom": "Al197", "place": "3.9 Å into the amorphous Al₂O₃ from interface 1", "bonds_angstrom": {"O217": 1.769, "O226": 1.775, "O249": 1.797, "O239": 1.855}, "iao_charge": 1.35, "Al 2p shift, eV": {"HSE06": 0.25, "r²SCAN": 0.23, "PBEsol": 0.24}, "parts_of_PBEsol's_shift_eV": {"initial_state": 0.26, "final_state": -0.02}}, {"atom": "Al155", "place": "4.8 Å into the amorphous Al₂O₃ from interface 1", "bonds_angstrom": {"O263": 1.737, "O215": 1.759, "O222": 1.766, "O262": 1.767}, "iao_charge": 1.33, "Al 2p shift, eV": {"HSE06": -0.34, "r²SCAN": -0.35, "PBEsol": -0.32}, "parts_of_PBEsol's_shift_eV": {"initial_state": -0.31, "final_state": -0.01}}, {"atom": "Al166", "place": "4.9 Å into the amorphous Al₂O₃ from interface 1", "bonds_angstrom": {"O250": 1.753, "O270": 1.759, "O205": 1.759, "O202": 1.826}, "iao_charge": 1.34, "Al 2p shift, eV": {"HSE06": -0.11, "r²SCAN": -0.14, "PBEsol": -0.09}, "parts_of_PBEsol's_shift_eV": {"initial_state": -0.11, "final_state": 0.02}}, {"atom": "Al164", "place": "5.1 Å into the amorphous Al₂O₃ from interface 2", "bonds_angstrom": {"O230": 1.803, "O257": 1.806, "O259": 1.887, "O249": 1.932, "O222": 1.961}, "iao_charge": 1.33, "Al 2p shift, eV": {"HSE06": 0.16, "r²SCAN": 0.15, "PBEsol": 0.14}, "parts_of_PBEsol's_shift_eV": {"initial_state": 0.17, "final_state": -0.03}}, {"atom": "Al178", "place": "2.2 Å into the amorphous Al₂O₃ from interface 2", "bonds_angstrom": {"O207": 1.828, "O213": 1.856, "O237": 1.917, "O216": 1.919, "O204": 1.971, "O254": 2.055}, "iao_charge": 1.26, "Al 2p shift, eV": {"HSE06": -0.25, "r²SCAN": -0.23, "PBEsol": -0.26}, "parts_of_PBEsol's_shift_eV": {"initial_state": -0.1, "final_state": -0.16}}, {"atom": "Al188", "place": "at interface 2", "bonds_angstrom": {"O225": 1.855, "O216": 1.931, "O124": 1.956, "O146": 1.957, "O204": 1.976, "O123": 2.016}, "iao_charge": 1.27, "Al 2p shift, eV": {"HSE06": 0.41, "r²SCAN": 0.4, "PBEsol": 0.33}, "parts_of_PBEsol's_shift_eV": {"initial_state": 0.6, "final_state": -0.27}}], "agreement_of_the_functionals_on_those_shifts": {"margin": 0.1, "all methods": {"on_each_atom's_sign": {"agree": 6, "disagree": 0, "too_close_to_tell": 1}, "on_each_pair's_order": {"agree": 16, "disagree": 0, "too_close_to_tell": 5}}, "r²SCAN against HSE06": {"on_each_atom's_sign": {"agree": 7, "disagree": 0}, "on_each_pair's_order": {"agree": 17, "disagree": 0, "too_close_to_tell": 4}, "mean_difference": -0.0129, "mean_absolute_difference_as_percent_of_the_mean_size": 6.5, "mean_absolute_difference_in_changes_between_atoms_as_percent_of_their_mean_size": 4.8}, "PBEsol against HSE06": {"on_each_atom's_sign": {"agree": 6, "disagree": 0, "too_close_to_tell": 1}, "on_each_pair's_order": {"agree": 17, "disagree": 0, "too_close_to_tell": 4}, "mean_difference": -0.0186, "mean_absolute_difference_as_percent_of_the_mean_size": 10.5, "mean_absolute_difference_in_changes_between_atoms_as_percent_of_their_mean_size": 10.9}}, "PBEsol's initial-state shifts of all the Al atoms, with no hole": [{"layer": "amorphous Al₂O₃", "bonded_to": "four O", "atoms": 27, "mean_eV": 0.1, "range_eV": [-0.46, 0.58]}, {"layer": "amorphous Al₂O₃", "bonded_to": "five O", "atoms": 11, "mean_eV": 0.25, "range_eV": [-0.25, 0.61]}, {"layer": "amorphous Al₂O₃", "bonded_to": "six O", "atoms": 10, "mean_eV": 0.26, "range_eV": [-0.33, 0.72]}], "median minutes for one hole on 32 CPUs, with each functional starting from the last one's orbitals": {"PBEsol": 4.0, "r²SCAN": 5.5, "HSE06": 38.1}, "run_times": ["single points of the ground state in VASP, in PBEsol, then r²SCAN, then HSE06 (270 atoms): 5,207 s on 32 vCPUs (AMD EPYC).", "single points with a core hole in VASP, in PBEsol, then r²SCAN, then HSE06, 7 runs (270 atoms): 2,319 to 3,610 s each on 32 vCPUs (AMD EPYC, Intel Xeon)."]}